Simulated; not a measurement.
{"formula": "CaCrF5", "space_group": "C2/c", "property": "band gap and magnetic moments under pressure", "method": {"name": "r²SCAN+U (U = 1 eV on Cr), from cells of slightly less and more volume with the shape and atoms relaxed, at 0 K", "program": "dft", "known_error": "In our tests of r²SCAN on nine mostly stiff crystals without moments, the gap's dE/d ln V was on average 1.0 eV from the measured one and its dE/dP 7 meV per GPa, though a soft crystal's error per GPa can be many times that, and those tests say nothing of a magnet's slopes."}, "notes": ["The remaining notes are on the crystal's structure and ground state.", "In our tests on five chlorides and bromides, the gap in r²SCAN with a U was up to 1.5 eV too narrow. We have tested no fluoride, whose gap may be several eV too narrow.", "r²SCAN+U can choose the wrong magnetic order, or give one to a crystal that really has none."], "caution": "The crystal's structure or ground state is in some doubt; see the notes after the results.", "values": {"gap_slope_with_pressure_meV_per_GPa": 20.8, "gap_slope_with_log_volume_eV": -1.67, "least_direct_gap_slope_with_log_volume_eV": -1.67, "log_moment_slope_with_log_volume": 0.05, "hydrostatic_bulk_modulus_GPa": 80.5}, "structure": {"cell": {"a": 8.965, "b": 6.46, "c": 7.534, "beta": 114.89}, "sites": [["Ca", "4e", 0, 0.4554, 0.25], ["Cr", "4a", 0, 0, 0], ["F", "4e", 0, 0.0755, 0.25], ["F", "8f", 0.0121, 0.2932, 0.9711], ["F", "8f", 0.23, 0.0216, 0.6185]], "relaxed_in": "r²SCAN+U (U = 1 eV on Cr)", "starting_structure": "a calculated one from the Open Quantum Materials Database"}, "ground_state": {"method": "r²SCAN+U", "program": "dft", "energy_above_hull_meV_per_atom": 7, "band_gap_eV": 3.37, "magnetic_order": "antiferromagnetic"}, "notes_on_the_results": {"notes": ["With 2% less and more volume (steps of 0.02 in ln V), and the shape and atoms relaxed, in the same magnetic order, the pressure changes by +1.66 and −1.56 GPa, which is a bulk modulus of 80.5 GPa. Each 1% of volume changes a by 0.27%, b by 0.39% and c by 0.32%, and the angles too.", "The r²SCAN+U gap changes by +35 meV when squeezed and by −32 meV when stretched, so dE/d ln V is −1.67 eV and dE/dP is 20.8 meV per GPa.", "The gap stays direct, so the least direct gap has nearly the same slope.", "The integral of the spin density's size, which is 0.44 μB per atom, changes by −0.11% when squeezed and by +0.11% when stretched, so d ln m/d ln V is 0.05.", "The remaining notes are on the crystal's structure and ground state.", "The crystal's relaxation moved far from the starting structure."]}, "run_times": {"this_property": ["r²SCAN+U relaxation in a fixed cell, 7 runs (14 atoms, 245 k-points, spin-polarised): from 23 s (2 steps) to 88 s (4 steps) on 16 vCPUs, summing to 7.0 min.", "r²SCAN+U single point with band energies, 3 runs (14 atoms, 245 k-points, spin-polarised): from 29 s (bands at 100 k-points) to 43 s (bands at 101 k-points) on 16 vCPUs (Intel Xeon), summing to 1.9 min.", "Together these used 2.4 vCPU-hours."]}}